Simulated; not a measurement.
{"formula": "KAgZrTeSeS", "space_group": "P2_1/m", "property": "orbital make-up of the electronic states", "method": {"name": "r²SCAN+rVV10, with Löwdin's projections of the states", "program": "our DFT code", "known_error": "In our tests on 61 crystals, our DFT code and VASP agreed within 0.05 eV on a centre and 1 point on a share nine times in ten, but another choice of orbitals often changes a share by 10 to 60% of itself, and typically moves a centre by 0.1 eV, or by 0.3 for an early metal's d and 0.7 for a metal's p."}, "notes": ["Our DFT code projects the states on free atoms' orbitals, made orthogonal by Löwdin's method, and our own script averages over energy, so counts and shares are approximate.", "A shell's centre is the mean energy of the middle 80% of its filled states, over all its element's atoms, and its marks are the means around their 10% and 90% points. Its count includes its share of the bonds, so a formally empty shell has one too.", "The shares of the highest filled and the lowest empty state are means over any states that are degenerate with them. Those within 0.3 eV can differ, since a flatter band nearby can outweigh that state.", "The rest of the states lies in shells that aren't named, such as most elements' outer s, or in no orbital, as between the atoms. Most metals' empty p shells aren't projected on, so their neighbours' counts and shares take in part of that weight.", "These states are calculated without spin–orbit coupling, which would split Se 4p and Te 5p.", "The remaining notes are on the crystal's structure and ground state.", "r²SCAN+rVV10 puts Cu's and Ag's filled d levels too high, so such a compound's gap is typically 0.6 to 1.1 eV too narrow, and can close."], "structure": {"cell": {"a": 8.338, "b": 4.005, "c": 9.989, "beta": 110.73}, "sites": [["K", "2e", 0.2169, 0.25, 0.2038], ["Ag", "2e", 0.4209, 0.25, 0.8975], ["Zr", "2e", 0.8252, 0.25, 0.345], ["Te", "2e", 0.4174, 0.25, 0.6249], ["Se", "2e", 0.7751, 0.25, 0.0665], ["S", "2e", 0.9656, 0.25, 0.6275]], "relaxed_in": "r²SCAN+rVV10", "starting_structure": "a calculated one from the Open Quantum Materials Database"}, "values": {"filled_shells": {"K 3p": {"electrons_per_atom": 6.0, "centre_eV": -14.13, "lower_mark_eV": -14.2, "upper_mark_eV": -14.0}, "Ag 4d": {"electrons_per_atom": 9.8, "centre_eV": -4.33, "lower_mark_eV": -5.2, "upper_mark_eV": -2.4}, "Zr 4d": {"electrons_per_atom": 2.7, "centre_eV": null, "lower_mark_eV": null, "upper_mark_eV": -1.1}, "Te 5s": {"electrons_per_atom": 1.8, "centre_eV": -10.82, "lower_mark_eV": -11.2, "upper_mark_eV": -8.0}, "Te 5p": {"electrons_per_atom": 4.6, "centre_eV": -2.17, "lower_mark_eV": -4.4, "upper_mark_eV": -0.9}, "Se 4p": {"electrons_per_atom": 4.9, "centre_eV": -2.66, "lower_mark_eV": -5.0, "upper_mark_eV": -0.9}, "S 3p": {"electrons_per_atom": 4.8, "centre_eV": -3.31, "lower_mark_eV": -4.6, "upper_mark_eV": -1.4}}, "shares_within_0.3_eV_of_the_valence_band_top_percent": {"Se 4p": 38, "Te 5p": 29, "S 3p": 11, "Ag 4d": 11, "Zr 4d": 9, "the rest": 2}, "shares_within_0.3_eV_of_the_conduction_band_bottom_percent": {"Zr 4d": 72, "S 3p": 12, "Te 5p": 2, "Se 4p": 2, "Te 5s": 1, "Ag 4d": 1, "the rest": 10}, "shares_of_the_highest_filled_state_percent": {"Te 5p": 36, "Se 4p": 31, "S 3p": 15, "Zr 4d": 9, "Ag 4d": 8, "the rest": 1}, "shares_of_the_lowest_empty_state_percent": {"Zr 4d": 72, "S 3p": 15, "Te 5s": 1, "Ag 4d": 1, "the rest": 11}}, "ground_state": {"method": "r²SCAN+rVV10", "program": "our DFT code", "energy_above_hull_meV_per_atom": 7, "magnetic_order": "none"}, "notes_on_the_results": {"notes": ["Part of Zr 4d lies far down, among the s bands, which pull its lower mark down to −8.9 eV, and can pull its centre too, which comes out at −3.29 eV, so neither is given as a value.", "Energies are from the valence-band top, and states are counted down to −12 eV, or −17 for K 3p, Zr 4d, Te 5s, Te 5p, Se 4p and S 3p. A shell may have gaps between its marks, so its centre is a mean and needn't be a level. Weight in a distant band can pull a mark far out, and the centre too.", "The highest energy at which K 3p holds most of the states is −14.01 eV, and the next band begins 0.45 eV above that."]}, "run_times": {"this_property": ["Our DFT code, r²SCAN+rVV10 single point with density of states (12 atoms, 84 k-points, 588-point k-mesh for the density of states): 39 s on 16 vCPUs (Intel Xeon)."]}}